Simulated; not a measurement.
{"formula": "Sr2DyCu2GaO7", "space_group": "Ima2", "property": "altermagnetism and spin splitting", "method": {"name": "r²SCAN+U (U = 3 eV on Cu)", "program": "our DFT code", "known_error": "Its classing of a given order agreed with a second analysis for all 137 antiferromagnets in our tests, and r²SCAN overstated the largest splitting by 40% in the one metal that we set against photoemission (Yang et al., arXiv:2405.12575)."}, "notes": ["These values belong to the calculated collinear order, which may well not be the real one, and another order would have others.", "A mean splitting is over a k-mesh with points where symmetry allows no splitting, which in our tests made it typically 5% too low, and can hide most of a small one.", "The class leaves out the moments of the 4f electrons that are held in the core, and so holds only while those have no order of their own.", "The remaining notes are on the crystal's structure and ground state.", "Dy is calculated as trivalent, with its 4f electrons held in the core, so their moment and levels are left out. Its PAW file is pslibrary's, regenerated with an added f projector that was set by agreement with VASP.", "In our tests on ten oxides and oxychlorides of divalent Cu, the gap in r²SCAN with a U missed measured ones by 0.4 eV on average, and was from 1.0 too narrow to 0.4 too wide.", "r²SCAN+U can choose the wrong magnetic order, or give one to a crystal that really has none."], "caution": "Some of these results are doubtful; see the notes after them.", "values": {"is_altermagnet_without_4f_moments": true, "largest_spin_moment_within_a_sphere_without_4f_moments_μB": 0.59, "wave_type": "d", "mean_splitting_in_the_top_1_eV_of_filled_states_eV": 0.005, "mean_splitting_in_the_bottom_1_eV_of_empty_states_eV": 0.002, "largest_splitting_in_those_filled_states_eV": 0.032, "is_clearly_below_other_sorts_of_order": false, "best_other_order_less_best_altermagnet_meV_per_magnetic_atom": 0.0}, "structure": {"cell": {"a": 22.832, "b": 5.473, "c": 5.382}, "sites": [["Sr", "8c", 0.1506, 0.0155, 0], ["Dy", "4a", 0, 0, 0.0028], ["Cu", "8c", 0.0723, 0.5007, 0.0033], ["Ga", "4b", 0.25, 0.5703, 0.9608], ["O", "4b", 0.25, 0.618, 0.6115], ["O", "8c", 0.0618, 0.2446, 0.2482], ["O", "8c", 0.0641, 0.7548, 0.7584], ["O", "8c", 0.176, 0.0425, 0.5253]], "relaxed_in": "r²SCAN+U (U = 3 eV on Cu)", "starting_structure": "a calculated one from the Materials Project"}, "ground_state": {"method": "r²SCAN+U", "program": "our DFT code", "energy_above_hull_meV_per_atom": 0, "magnetic_order_without_4f_moments": "antiferromagnetic"}, "notes_on_the_results": {"notes": ["In the calculated order, spins are opposed in all of the Cu–Cu pairs at 3.30 Å and in all at 3.84 Å. The real crystal's pattern can be another.", "It is an altermagnet, of d-wave type. No translation or inversion takes one spin's atoms to the other's, but a twofold rotation does. So the two spins' bands are split, with a sign that changes across two surfaces through Γ. Of the orders that were searched, the best that isn't an altermagnet lies within 0.5 meV per Cu of it, which is too close to rank. That compares the best order of each sort on the structure and k-points of the search's rougher runs, and so leaves out what each gains by relaxing. The two oppose about the same shares of the near pairs of spins, so a list of orders by those shares may show them as one. An order that alternates from cell to cell is no altermagnet. For each of the 4 distinct ways to double the cell, the one that is most like this order was also run, with no atom moved from this order's own relaxed structure. The lowest of those, which alternates across the (100) planes, lies within 0.5 meV per Cu of it, which is too close to rank. The energy that is given for the best other order counts the lowest of the doubled cells too.", "The splittings leave out spin–orbit coupling, and are between each band and the same band of the other spin at its k-point. The largest splitting found in the top 1 eV of the filled states is 0.032 eV, between −1.01 and −0.98 eV from the valence top, at a point near k = (0, 0.38, 0.3). Bands are paired in order of energy, which understates a splitting where they cross. Here k is in the reciprocal axes of the conventional cell."]}, "run_times": {"this_property": ["Our DFT code, r²SCAN+U single point, 5 runs (spin-polarised): from 40 s (26 atoms, 72 k-points) to 2.4 min (52 atoms, 36 k-points) on 16 vCPUs (AMD EPYC), summing to 8.2 min."]}}